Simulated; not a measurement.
{"formula": "Mn3AuN", "space_group": "Pm-3m", "property": "electric field gradients and quadrupole couplings", "method": {"name": "r²SCAN", "program": "dft", "known_error": "In our tests on 74 crystals, none a known magnet or with a U, 83 quadrupole couplings lay typically 10% from the measured ones, but small ones can be far off, and in four salts with nearly degenerate d orbitals Fe's Mössbauer splittings were mostly 1.6 to 3 times too large."}, "notes": ["The gradients are for atoms at rest. Vzz is the tensor's principal value of largest size. A coupling is the size of eQVzz/h, for the isotope's tabulated quadrupole moment Q (Stone, IAEA, INDC(NDS)-0833, 2021).", "Spin–orbit coupling is left out, which can move the gradients at and beside Au. In our tests it moved some heavy elements' by next to nothing, and Bi's in Bi₂Se₃ by over half.", "The gradients are those of the magnetic state, whose order, uneven filling of the orbitals or slight distortion can give a site a gradient or an asymmetry that the structure's symmetry forbids. Where it makes a site's atoms differ, the largest is given. An NQR line leaves out the hyperfine field of that order, which would split it.", "The remaining notes are on the crystal's structure and ground state.", "r²SCAN can give a metal moments that are too large, or that the real one lacks, and can choose the wrong order.", "r²SCAN's large moments on Mn made several metals' volumes over 5% too large in our tests."], "caution": "The crystal's structure or ground state is in some doubt; see the notes after the results.", "values": {"sites": {"Mn": {"Vzz_1e21_V_per_m2": -4.4, "asymmetry": 0.0, "Vzz_axis": "along ⟨100⟩ (towards a neighbouring N)", "isotope": "55Mn", "quadrupole_coupling_size_MHz": 35.1, "highest_NQR_line_MHz": 10.5}, "Au": {"Vzz_1e21_V_per_m2": 0.0}, "N": {"Vzz_1e21_V_per_m2": 0.0}}}, "structure": {"cell": {"a": 4.017}, "sites": [["Mn", "3c", 0, 0.5, 0.5], ["Au", "1a", 0, 0, 0], ["N", "1b", 0.5, 0.5, 0.5]], "relaxed_in": "r²SCAN", "starting_structure": "a calculated one from the Materials Cloud three-dimensional crystals database, as copied in the data set Massive Atomic Diversity"}, "ground_state": {"method": "r²SCAN", "program": "dft", "energy_above_hull_meV_per_atom": 0, "magnetic_order": "ferromagnetic", "kind_of_order_is_decided_in_this_method": false}, "notes_on_the_results": {"notes": ["By Löwdin's projections, Mn's d orbitals hold 5.58 electrons, and dxy + dx²−y² − (dxz + dyz)/2 − dz² is +0.18, with z along the axis of Vzz. These counts move charge from anions to cations, so they compare only between sites with like neighbours, and to about 0.03 electron. A positive imbalance makes Vzz more positive, but uneven p orbitals, which aren't counted, often outweigh it.", "The remaining notes are on the crystal's structure and ground state.", "The magnetic order is undecided, since the lowest states are too close to rank with confidence."]}, "run_times": {"this_property": ["r²SCAN single point with electric field gradients, 2 runs (5 atoms, spin-polarised): 14 s (2,916 k-points) and 28 s (6,912 k-points) on 4 vCPUs (AMD EPYC).", "r²SCAN single point (5 atoms, 12×12×12 k-mesh, spin-polarised): 35 s on 4 vCPUs (Intel Xeon).", "Together these used 5.1 vCPU-minutes."]}}